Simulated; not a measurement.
{"formula": "C22H24O8", "space_group": "P-1", "property": "refractive index and optical absorption", "method": {"name": "r²SCAN+rVV10 by independent particles, moved to HSE06's gap, without excitons, local fields, phonons or spin–orbit coupling", "program": "dft", "known_error": "In our tests on three crystals of molecules or rare-gas atoms the refractive index was 6 to 9% too high, partly because their relaxed cells are denser than the measured ones."}, "notes": ["Local fields, which are strong in a molecule or a molecular ion, would lower the index most along its bonds, and can halve the birefringence, though they hardly changed a carbonate's.", "The onsets rest on HSE06's gap, which is too narrow in such crystals, and leave out excitons, which lower a real edge and so take back much of that error, or reverse it. In our two tests, that gap lay 0.3 and 0.4 eV above the measured edge of absorption.", "Coordinates of k are in the reciprocal axes of the conventional cell.", "The remaining notes are on the crystal's structure and ground state.", "In a crystal of molecules, the gap in r²SCAN+rVV10 was typically 35 to 45% narrower than by G₀W₀ in our tests."], "values": {"refractive_index_at_long_wavelengths": 1.73, "electronic_permittivity": 2.98, "refractive_index_at_589_nm": 1.77, "refractive_index_at_589_nm_by_polarisation": {"at 43° from b": 1.55, "at 40° from a": 1.85, "at 34° from c": 1.88}, "birefringence_at_long_wavelengths": 0.286, "birefringence_at_589_nm": 0.328, "abbe_number": 25, "onset_of_direct_absorption_at_1_per_μm_eV": 4.17, "onset_above_band_gap_eV": 0.08, "onset_of_direct_absorption_at_10_per_μm_eV": 4.34, "direct_absorption_at_589_nm_per_μm": 0, "efficiency_of_an_ideal_solar_cell_0.5_μm_thick_by_direct_absorption_percent": 0.0}, "structure": {"cell": {"a": 5.316, "b": 8.121, "c": 11.255, "alpha": 82.77, "beta": 82.62, "gamma": 74.88}, "sites": [["C", "2i", 0.0093, 0.2164, 0.409], ["C", "2i", 0.0634, 0.0533, 0.1975], ["C", "2i", 0.0825, 0.2693, 0.9679], ["C", "2i", 0.1039, 0.97, 0.0834], ["C", "2i", 0.127, 0.0823, 0.9584], ["C", "2i", 0.1561, 0.8117, 0.7767], ["C", "2i", 0.1763, 0.2634, 0.5829], ["C", "2i", 0.1839, 0.7298, 0.6729], ["C", "2i", 0.2223, 0.0806, 0.3843], ["C", "2i", 0.2493, 0.0004, 0.2794], ["C", "2i", 0.4398, 0.4802, 0.2695], ["H", "2i", 0.1166, 0.3534, 0.6512], ["H", "2i", 0.2002, 0.132, 0.6252], ["H", "2i", 0.2178, 0.4346, 0.026], ["H", "2i", 0.2733, 0.8603, 0.0864], ["H", "2i", 0.3168, 0.0353, 0.9078], ["H", "2i", 0.3063, 0.7703, 0.8383], ["H", "2i", 0.3595, 0.2814, 0.5331], ["H", "2i", 0.3125, 0.5935, 0.3067], ["H", "2i", 0.3702, 0.0371, 0.4462], ["H", "2i", 0.3233, 0.3939, 0.253], ["H", "2i", 0.418, 0.8943, 0.2621], ["H", "2i", 0.4537, 0.4829, 0.8152], ["O", "2i", 0.0293, 0.6942, 0.494], ["O", "2i", 0.1206, 0.6255, 0.0577], ["O", "2i", 0.2762, 0.3099, 0.0095], ["O", "2i", 0.3849, 0.5968, 0.6422]], "relaxed_in": "r²SCAN+rVV10", "starting_structure": "a measured one from the Crystallography Open Database"}, "ground_state": {"method": "r²SCAN+rVV10", "program": "dft", "energy_above_hull_meV_per_atom": 220, "magnetic_order": "none"}, "notes_on_the_results": {"notes": ["Every transition is moved up by 0.90 eV, which makes the least direct gap 4.17 eV, as in HSE06. The band gap in HSE06 is 4.09 eV, and without phonons nothing is absorbed between the two.", "The transition across r²SCAN+rVV10's least direct gap, at the zone-boundary point k = (0.5, 0, 0.5), is weak: its Kane energy 2|p|²/m is 0.15 eV, as a mean over polarisations. The first transition at that point whose mean Kane energy is 1 eV or more lies 0.77 eV higher.", "Some polarisation reaches 1 per μm at 4.17 eV, and at 4.87 eV all of them do, a spread of 0.70 eV. The first polarisation lies at 22° from c and the last at 32° from b, 83° apart.", "Up to 11 eV, the mean ε₂, smoothed by 0.1 eV, has peaks of 0.94 at 4.4 eV, 3.7 at 5.2 eV, 2.9 at 6.1 eV and 1.7 at 8.0 eV.", "The remaining notes are on the crystal's structure and ground state.", "Its volume ends 6% smaller than in the measured structure from which it began. The calculation leaves out thermal and zero-point expansion."]}, "run_times": {"this_property": ["HSE06 single point with band energies (54 atoms, 16 k-points, bands at 4 k-points): 23 s on 16 vCPUs (Intel Xeon).", "r²SCAN+rVV10 single point with independent-particle optics (54 atoms, 40 k-points, 20-point k-mesh for the optics, 200 bands, k·p interpolation between the k-points): 41 s on 16 vCPUs (Intel Xeon).", "r²SCAN+rVV10 single point with independent-particle optics (54 atoms, 40 k-points, 1 k-point for the optics, 73 empty bands): 27 s on 16 vCPUs (Intel Xeon).", "Together these used 24 vCPU-minutes."]}}